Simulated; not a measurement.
{"formula": "Sr6Lu2Al4O15", "space_group": "C2", "property": "refractive index and optical absorption", "method": {"name": "r²SCAN by independent particles, moved to HSE06's gap, without excitons, local fields, phonons or spin–orbit coupling", "program": "dft", "known_error": "In our tests on 54 crystals with direct gaps over 1.2 eV, it missed the refractive index measured below the gap by 3% on average, while Abbe numbers were about a quarter too high, and absorption near the edge was often only half the measured."}, "notes": ["r²SCAN puts lutetium's filled 4f level too high, so it may form the valence top here or mix into it, where a real crystal's doesn't.", "The remaining notes are on the crystal's structure and ground state.", "The gap in r²SCAN is typically 20 to 30% too narrow, by our tests."], "structure": {"cell": {"a": 17.457, "b": 5.705, "c": 7.646, "beta": 90.94}, "sites": [["Sr", "2a", 0, 0, 0], ["Sr", "2b", 0, 0.9358, 0.5], ["Sr", "4c", 0.1603, 0.5582, 0.9694], ["Sr", "4c", 0.1734, 0.5382, 0.5023], ["Lu", "4c", 0.1573, 0.0354, 0.2468], ["Al", "4c", 0.0137, 0.5, 0.2273], ["Al", "4c", 0.1912, 0.0461, 0.756], ["O", "2a", 0, 0.497, 0], ["O", "4c", 0.0466, 0.2173, 0.2742], ["O", "4c", 0.0708, 0.6114, 0.6913], ["O", "4c", 0.0881, 0.7087, 0.2575], ["O", "4c", 0.1382, 0.0315, 0.9506], ["O", "4c", 0.1599, 0.0371, 0.535], ["O", "4c", 0.2391, 0.3196, 0.2271], ["O", "4c", 0.2424, 0.3123, 0.7672]], "relaxed_in": "r²SCAN", "starting_structure": "a guess, made by putting other elements into another crystal's structure, and relaxing or resizing it with learned potentials"}, "values": {"refractive_index_at_long_wavelengths": 1.78, "electronic_permittivity": 3.17, "refractive_index_at_589_nm": 1.8, "refractive_index_at_589_nm_by_polarisation": {"along b": 1.79, "at 32° from c": 1.8, "at 31° from a": 1.81}, "birefringence_at_long_wavelengths": 0.02, "birefringence_at_589_nm": 0.02, "abbe_number": 50, "onset_of_direct_absorption_at_1_per_μm_eV": 5.84, "onset_above_band_gap_eV": 0.13, "onset_of_direct_absorption_at_10_per_μm_eV": 6.92, "direct_absorption_at_589_nm_per_μm": 0, "efficiency_of_an_ideal_solar_cell_0.5_μm_thick_by_direct_absorption_percent": 0.0}, "ground_state": {"method": "r²SCAN", "program": "dft", "energy_above_hull_meV_per_atom": 0, "magnetic_order": "none"}, "notes_on_the_results": {"notes": ["Every transition is moved up by 0.95 eV, which makes the least direct gap 5.77 eV, as in HSE06. The band gap in HSE06 is 5.71 eV, and without phonons nothing is absorbed between the two.", "The transition across r²SCAN's least direct gap, at Γ, is allowed: its Kane energy 2|p|²/m is 1.98 eV, as a mean over polarisations. That is summed over the 2 transitions within about 0.03 eV of the lowest.", "Some polarisation reaches 1 per μm at 5.81 eV, and at 5.95 eV all of them do, a spread of 0.14 eV. The first polarisation lies along b and the last at 38° from c, 90° apart.", "Up to 13 eV, the mean ε₂, smoothed by 0.1 eV, has a peak of 4.2 at 8.5 eV.", "The onsets share the error of HSE06's gap. In our tests on crystals other than halides to which it gave 4 to 6 eV, HSE06 missed 14 measured band gaps by 0.4 eV on average, nearly always too narrow, and 28 edges of absorption by as much, either way."]}, "run_times": {"this_property": ["HSE06 single point with band energies (27 atoms, 15 k-points, bands at 6 k-points): 22 s on 16 vCPUs (AMD EPYC).", "r²SCAN single point with independent-particle optics (27 atoms, 50 k-points, 228 bands, k·p interpolation between the k-points): 4.8 min on 4 vCPUs (Intel Xeon).", "r²SCAN single point with independent-particle optics (27 atoms, 50 k-points, 1 k-point for the optics, 92 empty bands): 27 s on 16 vCPUs (Intel Xeon).", "Together these used 32 vCPU-minutes."]}}